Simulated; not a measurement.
{"formula": "CuFeAlO4", "space_group": "P4_122", "property": "magnetic moments under pressure", "method": {"name": "r²SCAN+U (U = 2.5 eV on Fe), from cells of slightly less and more volume with the shape and atoms relaxed, at 0 K", "program": "dft", "known_error": "In our tests of r²SCAN on three strongly magnetic metals, the net moment's fall with pressure was within 12% of the measured one in two of them, but three times too small in YFe₂, and in 29 crystals whose d ln m/d ln V was 1 or more, another meta-GGA found no magnetic order in half, and typically differed by a factor of two in the rest."}, "notes": ["The remaining notes are on the crystal's structure and ground state.", "r²SCAN binds monovalent Cu in oxides too weakly against divalent Cu and the metal, by about 0.1 eV for each Cu atom in our test against measurement. So it makes Cu₂O unstable against CuO and Cu, though the real one is stable.", "r²SCAN+U can choose the wrong magnetic order, or give one to a crystal that really has none."], "caution": "The crystal's structure or ground state is in some doubt; see the notes after the results.", "structure": {"cell": {"a": 5.982, "c": 7.785}, "sites": [["Cu", "4c", 0.255, 0.255, 0.375], ["Fe", "4a", 0, 0.255, 0], ["Al", "4b", 0.5, 0.2557, 0], ["O", "8d", 0.0387, 0.263, 0.744], ["O", "8d", 0.2623, 0.4693, 0.9931]], "relaxed_in": "r²SCAN+U (U = 2.5 eV on Fe)", "starting_structure": "a calculated one from the Open Quantum Materials Database"}, "values": {"log_moment_slope_with_log_volume": 0.09, "hydrostatic_bulk_modulus_GPa": 178}, "ground_state": {"method": "r²SCAN+U", "program": "dft", "energy_above_hull_meV_per_atom": 87, "magnetic_order": "ferrimagnetic", "kind_of_order_is_decided_in_this_method": false}, "notes_on_the_results": {"notes": ["With 2% less and more volume (steps of 0.02 in ln V), and the shape and atoms relaxed, in the same magnetic order, the pressure changes by +3.70 and −3.42 GPa, which is a bulk modulus of 178 GPa. Each 1% of volume changes a by 0.18% and c by 0.64%.", "The integral of the spin density's size, which is 0.78 μB per atom, changes by −0.15% when squeezed and by +0.22% when stretched, so d ln m/d ln V is 0.09. The net moment doesn't change.", "The remaining notes are on the crystal's structure and ground state.", "The magnetic order is undecided, since the lowest states are too close to rank with confidence.", "The gap depends on the order: in r²SCAN+U and on the same k-points, another state, with opposed spins and no net moment, has a gap of 0.35 eV.", "The crystal comes out as a metal with its U, which suits insulators: a U favours moments, and an order of charges or orbitals that would open a gap can be missed."]}, "run_times": {"this_property": ["r²SCAN+U relaxation in a fixed cell, 5 runs (28 atoms, 360 k-points, spin-polarised): from 1.7 min to 3.5 min (both of those: 3 steps) on 16 vCPUs (Intel Xeon), summing to 15 min."]}}